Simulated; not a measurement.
{"formula": "HfCu3", "space_group": "Pmmn", "property": "Bader charges", "method": {"name": "r²SCAN, with Bader's analysis of the density", "program": "our DFT code", "known_error": "In our tests on over 100 crystals, our DFT code's and VASP's mean charges of an element differed by 0.01 e in the median, and by about 0.3 e at most, in perchlorates, where our DFT code's match a calculation with all the electrons."}, "notes": ["Sites are numbered by element in the order of the structure's list, and are given only where an element's atoms differ by 0.05 e or more.", "A Bader charge is not an oxidation state: in a salt it's usually smaller, and in an alloy it also counts how the atoms share the space.", "Our own script averages the atoms' charges, and gives any maximum of the density on a bond between two like atoms of a non-metal or metalloid to those atoms.", "Electrons between the atoms, as in an electride, count as an atom's unless the density has a maximum there.", "The values leave out spin–orbit coupling."], "caution": "The crystal's structure or ground state is in some doubt; see the notes after the results.", "values": {"mean_charges_e": {"Hf": 1.62, "Cu": -0.54}, "charges_of_unlike_sites_e": {"Cu1": -0.51, "Cu2": -0.56}, "mean_basin_volumes_Å3": {"Hf": 13.2, "Cu": 14.1}}, "structure": {"origin_choice": 2, "cell": {"a": 4.399, "b": 5.58, "c": 4.521}, "sites": [["Hf", "2a", 0.25, 0.25, 0.1539], ["Cu", "2b", 0.25, 0.75, 0.1928], ["Cu", "4e", 0.25, 0.5078, 0.6594]], "relaxed_in": "r²SCAN", "starting_structure": "a calculated one from the Alexandria database"}, "ground_state": {"method": "r²SCAN", "program": "our DFT code", "energy_above_hull_meV_per_atom": 35, "magnetic_order": "none"}, "notes_on_the_results": {"notes": ["The remaining notes are on the crystal's structure and ground state.", "Learned potentials relaxed some other structures of this formula and put them higher, and DFT didn't calculate them, so one may still be lower."]}, "run_times": {"this_property": ["Our DFT code, r²SCAN single point with Bader charges (8 atoms, 768 k-points): 40 s on 4 vCPUs (AMD EPYC)."]}}